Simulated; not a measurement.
{"series": "A molecule breaks one of a surface atom's bonds (the proton's relay: none; the surface: Si(100)-(2×1), with one Cl on each dimer atom; the site: 1; the bond: to *SiCl (a dimer bond); the atom's end groups: Cl; the atom's bonds to the solid: 3; the O atoms in its back bonds: 1)", "what_changes": "the etchant", "about": "These values are gathered from the members' own records, and the series may have further members that aren't given here. A pair of members is compared in the methods that have both. The methods disagree on it if two put it in opposite orders, each by more than any stated margin, and it's otherwise too close to tell if one is within that margin. Signs are counted likewise. A percentage is null where the mean size is within the margin. Agreement between methods doesn't show that they're right.", "quantities": [{"quantity": "the adsorption energy, in eV", "methods_and_checks": [{"for": ["Cl₂"], "about": "Plane-wave PAW DFT on slabs in VASP 6.6.1, with no zero-point terms. A learned potential proposed the structures, r²SCAN+rVV10 converged them, and any other method is a single point on those. Where 17 saddles from the same search were set against experiments, mostly for small molecules on silicon and metals, r²SCAN+rVV10's energy from the gas was off by 0.38 eV on average (70% of their mean size), and too low in 16. Against seven measured activation energies of eliminations from silanes, halodisilanes and germanes in the gas, r²SCAN+rVV10 with zero-point terms was off by 0.18 eV on average (8%), and missed our mark on the changes between like reactions (0.28 eV off, or about 100% of their mean size). On those molecules ωB97M-V (7%) and CCSD(T) (5%) met our marks. The highest step of one atom's removal didn't predict the measured activation energies of eight whole etches of Si and SiO₂, and missed our mark. Three of those, all by halogens or their atoms, had a stage for which no path to a stable product was found, and the other five were off by 0.8 eV on average (about 80%). These checks, and any counts of repeated searches, are from calculations in our DFT code, another code. The quickest 26 of 28 steps that were searched afresh in both codes had the same sort of outcome, though in one a search found only a part of the path. Their r²SCAN+rVV10 barriers and other energies differed by a mean 0.018 eV (under 2%), and by at most 0.05 eV but for two reaction energies (0.13 and 0.28 eV), whose searches probably found different products. The other 2 weren't compared. RPBE has no dispersion term, so can put a state that dispersion binds, as it does a large adsorbed molecule, far too high. The methods' agreement is therefore also counted without it. A value “on a cluster” is a hybrid's on the slab, corrected to the named method on a cluster that is cut from it, and so isn't independent of that hybrid's."}, {"for": ["HCl"], "about": "Plane-wave PAW DFT on slabs in VASP 6.6.1, with no zero-point terms. A learned potential proposed the structures, r²SCAN+rVV10 converged them, and any other method is a single point on those. Where 17 saddles from the same search were set against experiments, mostly for small molecules on silicon and metals, r²SCAN+rVV10's energy from the gas was off by 0.38 eV on average (70% of their mean size), and too low in 16. Against seven measured activation energies of eliminations from silanes, halodisilanes and germanes in the gas, r²SCAN+rVV10 with zero-point terms was off by 0.18 eV on average (8%), and missed our mark on the changes between like reactions (0.28 eV off, or about 100% of their mean size). On those molecules ωB97M-V (7%) and CCSD(T) (5%) met our marks. The highest step of one atom's removal didn't predict the measured activation energies of eight whole etches of Si and SiO₂, and missed our mark. Three of those, all by halogens or their atoms, had a stage for which no path to a stable product was found, and the other five were off by 0.8 eV on average (about 80%). These checks, and any counts of repeated searches, are from calculations in our DFT code, another code. The quickest 26 of 28 steps that were searched afresh in both codes had the same sort of outcome, though in one a search found only a part of the path. Their r²SCAN+rVV10 barriers and other energies differed by a mean 0.018 eV (under 2%), and by at most 0.05 eV but for two reaction energies (0.13 and 0.28 eV), whose searches probably found different products. The other 2 weren't compared. RPBE has no dispersion term, so can put a state that dispersion binds, as it does a large adsorbed molecule, far too high. The methods' agreement is therefore also counted without it."}], "members": [{"member": "Cl₂", "note": "Its own record lists a doubt. A search for the etchant's first reaction there has a record of its own.", "r²SCAN+rVV10": -0.21, "HSE06-D3(BJ)": -0.21, "rev-vdW-DF2": -0.21, "RPBE": 0.11, "ωB97M-V on a cluster": -0.19}, {"member": "HCl", "r²SCAN+rVV10": -0.16, "HSE06-D3(BJ)": -0.17, "rev-vdW-DF2": -0.15, "RPBE": 0.04}], "agreement": {"margin": 0.03, "all methods but RPBE and ωB97M-V on a cluster": {"on_each_member's_sign": {"agree": 2, "disagree": 0}, "on_each_pair's_order": {"agree": 1, "disagree": 0}}, "all methods": {"on_each_member's_sign": {"agree": 0, "disagree": 2}, "on_each_pair's_order": {"agree": 0, "disagree": 1}}, "HSE06-D3(BJ) against r²SCAN+rVV10": {"on_each_member's_sign": {"agree": 2, "disagree": 0}, "on_each_pair's_order": {"agree": 1, "disagree": 0}, "mean_difference": -0.005, "mean_absolute_difference_as_percent_of_the_mean_size": 2.7, "mean_absolute_difference_in_changes_between_members_as_percent_of_their_mean_size": 20.0}, "rev-vdW-DF2 against r²SCAN+rVV10": {"on_each_member's_sign": {"agree": 2, "disagree": 0}, "on_each_pair's_order": {"agree": 1, "disagree": 0}, "mean_difference": 0.005, "mean_absolute_difference_as_percent_of_the_mean_size": 2.7, "mean_absolute_difference_in_changes_between_members_as_percent_of_their_mean_size": 20.0}, "RPBE against r²SCAN+rVV10": {"on_each_member's_sign": {"agree": 0, "disagree": 2}, "on_each_pair's_order": {"agree": 0, "disagree": 1}, "mean_difference": 0.26, "mean_absolute_difference_as_percent_of_the_mean_size": 140.5, "mean_absolute_difference_in_changes_between_members_as_percent_of_their_mean_size": 240.0}}}, {"quantity": "the reaction energy, in eV", "methods_and_checks": [{"for": ["Cl₂"], "about": "Plane-wave PAW DFT on slabs in VASP 6.6.1, with no zero-point terms. A learned potential proposed the structures, r²SCAN+rVV10 converged them, and any other method is a single point on those. Where 17 saddles from the same search were set against experiments, mostly for small molecules on silicon and metals, r²SCAN+rVV10's energy from the gas was off by 0.38 eV on average (70% of their mean size), and too low in 16. Against seven measured activation energies of eliminations from silanes, halodisilanes and germanes in the gas, r²SCAN+rVV10 with zero-point terms was off by 0.18 eV on average (8%), and missed our mark on the changes between like reactions (0.28 eV off, or about 100% of their mean size). On those molecules ωB97M-V (7%) and CCSD(T) (5%) met our marks. The highest step of one atom's removal didn't predict the measured activation energies of eight whole etches of Si and SiO₂, and missed our mark. Three of those, all by halogens or their atoms, had a stage for which no path to a stable product was found, and the other five were off by 0.8 eV on average (about 80%). These checks, and any counts of repeated searches, are from calculations in our DFT code, another code. The quickest 26 of 28 steps that were searched afresh in both codes had the same sort of outcome, though in one a search found only a part of the path. Their r²SCAN+rVV10 barriers and other energies differed by a mean 0.018 eV (under 2%), and by at most 0.05 eV but for two reaction energies (0.13 and 0.28 eV), whose searches probably found different products. The other 2 weren't compared. RPBE has no dispersion term, so can put a state that dispersion binds, as it does a large adsorbed molecule, far too high. The methods' agreement is therefore also counted without it. A value “on a cluster” is a hybrid's on the slab, corrected to the named method on a cluster that is cut from it, and so isn't independent of that hybrid's."}, {"for": ["HCl"], "about": "Plane-wave PAW DFT on slabs in VASP 6.6.1, with no zero-point terms. A learned potential proposed the structures, r²SCAN+rVV10 converged them, and any other method is a single point on those. Where 17 saddles from the same search were set against experiments, mostly for small molecules on silicon and metals, r²SCAN+rVV10's energy from the gas was off by 0.38 eV on average (70% of their mean size), and too low in 16. Against seven measured activation energies of eliminations from silanes, halodisilanes and germanes in the gas, r²SCAN+rVV10 with zero-point terms was off by 0.18 eV on average (8%), and missed our mark on the changes between like reactions (0.28 eV off, or about 100% of their mean size). On those molecules ωB97M-V (7%) and CCSD(T) (5%) met our marks. The highest step of one atom's removal didn't predict the measured activation energies of eight whole etches of Si and SiO₂, and missed our mark. Three of those, all by halogens or their atoms, had a stage for which no path to a stable product was found, and the other five were off by 0.8 eV on average (about 80%). These checks, and any counts of repeated searches, are from calculations in our DFT code, another code. The quickest 26 of 28 steps that were searched afresh in both codes had the same sort of outcome, though in one a search found only a part of the path. Their r²SCAN+rVV10 barriers and other energies differed by a mean 0.018 eV (under 2%), and by at most 0.05 eV but for two reaction energies (0.13 and 0.28 eV), whose searches probably found different products. The other 2 weren't compared. RPBE has no dispersion term, so can put a state that dispersion binds, as it does a large adsorbed molecule, far too high. The methods' agreement is therefore also counted without it."}], "members": [{"member": "Cl₂", "note": "Its own record lists a doubt. A search for the etchant's first reaction there has a record of its own.", "r²SCAN+rVV10": -2.37, "HSE06-D3(BJ)": -2.28, "rev-vdW-DF2": -2.2, "RPBE": -0.78, "ωB97M-V on a cluster": -2.47}, {"member": "HCl", "r²SCAN+rVV10": -0.62, "HSE06-D3(BJ)": -0.57, "rev-vdW-DF2": -0.52, "RPBE": 0.36}], "agreement": {"margin": 0.03, "all methods but RPBE and ωB97M-V on a cluster": {"on_each_member's_sign": {"agree": 2, "disagree": 0}, "on_each_pair's_order": {"agree": 1, "disagree": 0}}, "all methods": {"on_each_member's_sign": {"agree": 1, "disagree": 1}, "on_each_pair's_order": {"agree": 1, "disagree": 0}}, "HSE06-D3(BJ) against r²SCAN+rVV10": {"on_each_member's_sign": {"agree": 2, "disagree": 0}, "on_each_pair's_order": {"agree": 1, "disagree": 0}, "mean_difference": 0.07, "mean_absolute_difference_as_percent_of_the_mean_size": 4.7, "mean_absolute_difference_in_changes_between_members_as_percent_of_their_mean_size": 2.3}, "rev-vdW-DF2 against r²SCAN+rVV10": {"on_each_member's_sign": {"agree": 2, "disagree": 0}, "on_each_pair's_order": {"agree": 1, "disagree": 0}, "mean_difference": 0.135, "mean_absolute_difference_as_percent_of_the_mean_size": 9.0, "mean_absolute_difference_in_changes_between_members_as_percent_of_their_mean_size": 4.0}, "RPBE against r²SCAN+rVV10": {"on_each_member's_sign": {"agree": 1, "disagree": 1}, "on_each_pair's_order": {"agree": 1, "disagree": 0}, "mean_difference": 1.29, "mean_absolute_difference_as_percent_of_the_mean_size": 86.0, "mean_absolute_difference_in_changes_between_members_as_percent_of_their_mean_size": 34.9}}}]}